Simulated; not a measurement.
{"material": "amorphous Si₅₇H₃₀N₁₃ at 2.088 g/cm³", "nominal_atomic_percent": {"H": 30.0, "N": 13.0, "Si": 57.0}, "how_its_cells_were_made": "Learned potentials (NEPs) cooled 6 melts of about 129 atoms (starting temperature 2800 to 3100 K) at 6.2 to 26 K/ps, at the stated density. Of several coolings of each, the amorphous one of lowest energy was annealed by the learned potential PET-MAD. The amorphous ones were 6 from NEP89. VASP, in r²SCAN+rVV10 without spin, then relaxed each glass's atoms at 0 K. Springs hindered gas molecules from forming while it was hot. The density is an input. So fast a quench leaves far more dangling bonds than a real film has, and the composition may really crystallise or unmix.", "cell": "Number 5 of 6. One cell's values scatter about the glass's.", "atoms_in_the_cell": {"H": 39, "N": 17, "Si": 74}, "structure": {"method": "A learned potential's quench, last relaxed in r²SCAN+rVV10 by our DFT code.", "cubic_cell_side_angstrom": 12.328, "positions_angstrom": {"H": [[5.54, 0.95, 8.92], [0.68, 0.2, 4.69], [6.56, 1.69, 2.6], [1.54, 11.61, 2.61], [7.08, 9.7, 2.51], [3.29, 4.2, 5.38], [3.42, 8.73, 1.92], [7.76, 5.79, 0.94], [3.04, 12.2, 4.37], [7.67, 6.14, 4.75], [5.22, 7.77, 3.83], [4.79, 2.43, 7.62], [11.98, 2.14, 5.87], [4.15, 6.74, 7.45], [7.28, 7.35, 11.47], [5.28, 0.12, 5.48], [7.22, 10.09, 11.38], [5.09, 7.31, 0.7], [1.02, 2.94, 1.07], [2.93, 3.76, 12.05], [8.08, 10.1, 0.47], [7.65, 0.25, 1.42], [3.91, 11.07, 2.41], [5.33, 3.4, 5.18], [9.59, 0.93, 0.54], [5.46, 9.66, 1.24], [9.61, 11.6, 1.47], [9.3, 12.03, 7.2], [3.4, 10.04, 4.17], [8.09, 2.8, 0.42], [4.1, 3.02, 1.94], [6.69, 3.16, 9.92], [10.32, 11.52, 11.84], [3.24, 4.51, 3.11], [8.52, 2.6, 6.36], [7.49, 7.59, 8.81], [8.49, 9.83, 6.6], [4.39, 0.92, 3.08], [5.77, 9.22, 11.27]], "N": [[4.82, 2.26, 11.39], [5.48, 3.44, 4.18], [4.89, 5.3, 11.41], [2.56, 1.38, 8.61], [2.09, 2.1, 3.5], [7.7, 10.67, 12.05], [1.29, 1.89, 11.12], [7.23, 3.3, 0.19], [11.48, 10.61, 2.89], [2.86, 1.11, 0.93], [5.29, 12.16, 0.39], [3.13, 12.13, 10.91], [12.25, 0.61, 1.03], [5.46, 4.94, 1.81], [3.57, 3.94, 9.44], [7.91, 3.9, 2.74], [7.36, 0.94, 11.18]], "Si": [[4.06, 0.81, 12.02], [9.7, 7.99, 3.36], [10.73, 3.69, 11.86], [9.93, 0.72, 4.36], [6.63, 12.32, 6.11], [6.94, 2.72, 3.59], [2.9, 5.6, 9.27], [4.69, 4.72, 3.35], [4.85, 6.53, 10.08], [9.54, 4.37, 3.16], [12.05, 0.89, 7.69], [11.62, 9.2, 3.99], [7.09, 4.54, 1.37], [5.49, 6.79, 6.77], [2.34, 3.9, 6.48], [4.96, 10.26, 8.48], [8.77, 7.43, 11.43], [4.58, 5.91, 0.68], [12.29, 11.69, 9.44], [7.01, 12.18, 0.14], [4.64, 6.62, 4.61], [10.79, 1.67, 0.97], [10.55, 12.06, 6.38], [11.53, 8.59, 11.74], [2.02, 0.86, 4.75], [8.32, 0.57, 9.73], [9.91, 5.6, 10.5], [5.53, 9.08, 6.53], [3.43, 1.81, 2.42], [9.83, 11.25, 2.89], [1.97, 0.62, 7.13], [1.01, 9.81, 0.2], [7.38, 10.15, 5.65], [3.46, 2.79, 8.2], [4.05, 3.77, 11.08], [9.89, 9.08, 10.05], [0.82, 10.0, 8.05], [1.27, 1.58, 0.49], [10.09, 11.39, 10.37], [0.41, 3.35, 10.69], [0.75, 3.28, 3.42], [6.76, 6.28, 8.67], [4.57, 8.95, 10.42], [1.41, 5.43, 11.07], [2.89, 10.79, 7.37], [9.83, 6.15, 6.99], [0.23, 3.5, 5.62], [8.67, 4.88, 8.63], [10.5, 8.29, 7.79], [0.31, 11.37, 1.8], [6.42, 12.18, 8.44], [2.04, 8.25, 1.61], [9.17, 6.11, 4.71], [0.62, 5.42, 2.46], [11.48, 9.91, 6.31], [2.22, 6.05, 0.85], [0.32, 7.76, 8.51], [10.84, 5.28, 1.39], [11.62, 3.02, 8.65], [1.65, 6.15, 7.3], [11.82, 4.95, 7.23], [3.05, 10.46, 11.57], [8.18, 9.71, 3.51], [2.51, 7.34, 5.34], [4.49, 10.75, 1.08], [0.97, 7.54, 3.59], [1.88, 0.64, 10.05], [6.54, 2.45, 11.21], [8.04, 1.66, 5.3], [9.4, 2.76, 9.47], [12.01, 6.73, 10.47], [10.9, 2.46, 3.16], [10.14, 7.5, 1.04], [3.44, 9.48, 5.55]]}}, "density": {"method": "It's an input.", "g_per_cm3": 2.09}, "pressure": {"method": "The static pressure at that density, in r²SCAN+rVV10 by our DFT code.", "known_error": "It was within 1.5 GPa of VASP's in 19 films. It depends on the quench, and isn't a prediction of a deposited film's stress.", "gpa": 1.0}, "thermal_conductivity": {"method": "Calculated by the harmonic theory of Allen and Feldman, in r²SCAN+rVV10 without spin, by our plane-wave PAW DFT code. That relaxed the cell's atoms again at its volume, to 0.003 eV/Å, and found its force constants by perturbation theory, at 500 eV and the k-point (¼, ¼, ¼). They were interpolated to 4×4×4 wavevectors. The long-ranged forces of the Born charges are left out in this cell, where the filled and empty levels at that k-point, which may be a defect's, lie within 0.5 eV, and the levels there are smeared by 0.05 eV. A mode's diffusivity sums its couplings to the others by the heat flux, and we gave that sum's delta function a Gaussian's standard deviation of 1.2 meV, which is four spacings of the lower half of the modes. The modes have Bose–Einstein statistics, and the structure is frozen at every temperature. Anharmonicity, the long free paths of sound waves, any electrons' heat and a film's interfaces are left out.", "known_error": "It failed its check, and can read far too low. For 17 films of silicon nitride, silicon and carbon at room temperature, it gave a median 0.7 of the measured value, and 0.4 to 1.0 for eight in ten. It told them apart no better than one constant does. Hydrogenated silicon came out at a third of the measured value, and a bulk diamond-like carbon at under a tenth. Three carbon films read 0.8 to 1.5 at room temperature, and 0.4 to 0.9 at 100 K.", "at_300_k_w_per_m_k": 0.591, "along_x_y_and_z_at_300_k_w_per_m_k": [0.503, 0.651, 0.62], "by_temperature_w_per_m_k": {"100 K": 0.344, "150 K": 0.454, "200 K": 0.521, "250 K": 0.563, "300 K": 0.591, "400 K": 0.624, "500 K": 0.642, "600 K": 0.652}}, "run_times": ["r²SCAN+rVV10 relaxation, perturbation theory and Allen–Feldman sums in our DFT code (130 atoms): 1,838 s on 16 vCPUs (AMD EPYC)."]}